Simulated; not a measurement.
{"material": "I4/mmm TiAl₃(112) on Fm-3m HfC(100)", "family": "joints between two conductors", "design": {"substrate": "HfC", "film": "TiAl3", "fit": 1}, "method": "One abrupt interface between two stoichiometric slabs in vacuum, at 0 K, with the film strained to the substrate. Indices are on the axes of each space group's standard setting. Each crystal was relaxed beforehand in r²SCAN+rVV10 in VASP. The learned potential PET-MAD ranked its faces and endings, and with D3 chose the arrangement, and but for magnetic metals and some other magnets set the film's thinning and inner displacements and each slab's far face, which DFT holds as they are. r²SCAN+rVV10 in our DFT code (PAW, 480 eV, dipole correction) relaxed up to 6 Å on each side of the interface, and the same atoms of each slab alone, for up to three pairs of endings. The values are those of the pair with the highest work of separation less the cost of its two cuts, which is the potential's less what the bare slabs gain in DFT.", "check_against_measurements": {"summary": "The works were compared with published values for 30 pairs. The 6 pairs of solid elements, whose values rest on estimated surface energies, were 0.27 J/m² off (root mean square), but the 24 of a metal on a carbide, nitride or boride, mostly measured as liquid drops and then raised by 28% (the median by which the solid metals' calculated surface energies exceed their liquids' measured surface tensions), were 1.3 J/m² too high on average, and their differences hardly beat predicting none (1.15 against 1.26 J/m²). The work functions of 41 faces, nearly all of elements, were 0.31 eV off, and 0.11 eV too low on average. Works between other compounds, and the distance, are unchecked. About a fifth of the library was added after this comparison: most of its magnets, ordered alloys and semimetals, every crystal of over 24 atoms, and those with Pr, Nd or a noble gas.", "properties": {"work of separation": {"bar": "missed, with an error in a change of 1.18 J/m², against a bar of 0.45 and 1.44 for predicting no change", "least_change_taken_as_resolved": "1.45 J/m²"}, "contact potential": {"bar": "missed, with an error in a change of 0.41 eV, against a bar of 0.30 and 0.82 for predicting no change", "least_change_taken_as_resolved": "0.45 eV"}}}, "warnings": ["Nothing tests how far the two crystals would react in time, or whether this interface could be grown. Other faces, endings or oxygen contents can give very different values."], "substrate": {"formula": "HfC", "space_group": "Fm-3m", "lattice_lengths_A": [4.632, 4.632, 4.632], "face": "(100)", "cells_in_the_ending": 1, "outer_planes_before_relaxing": "HfC, HfC at 2.3 Å", "on_the_relaxed_bare_face": "each element's outermost atom lies at a depth of 0.0 Å for C and 0.0 Å for Hf", "bare_work_function_eV": 3.97}, "film": {"formula": "TiAl3", "space_group": "I4/mmm", "lattice_lengths_A": [3.816, 3.816, 8.548], "face": "(112)", "cells_in_the_ending": 1, "outer_planes_before_relaxing": "TiAl₃, TiAl₃ at 2.3 Å", "on_the_relaxed_bare_face": "each element's outermost atom lies at a depth of 0.0 Å for Al and 0.2 Å for Ti", "note": "The lattice lengths are the unstrained crystal's, and the bare levels the strained film's.", "bare_work_function_eV": 4.21}, "fit": "2 cells of TiAl₃(112) on 5 of HfC(100), with [3-1-1] along [01-3], in 53.6 Å² and 98 atoms; the film is strained by +2.5% and −4.0% in the plane and −0.1% along its normal", "values": {"work_of_separation_J_per_m2": 2.4, "shortest_distance_across_A": 2.06, "contact_potential_eV": 0.24}, "standard_errors": {}, "definitions": {"work_of_separation_J_per_m2": "The energy to part the interface into two relaxed slabs, with the film still strained.", "shortest_distance_across_A": "The shortest distance between an atom of the substrate and one of the film.", "contact_potential_eV": "The film's work function less the substrate's, on the bare faces that join."}, "search": ["the learned potential PET-MAD, with D3's dispersion, relaxed 32 placings, and has a work of separation of 2.64 J/m² for this one", "HfC ends, before relaxing and in one cell of its face, in HfC, HfC at 2.3 Å", "TiAl₃ ends, before relaxing and in one cell of its face, in TiAl₃, TiAl₃ at 2.3 Å"], "other_endings": [], "bonding": "shortest distance across 2.06 Å (Al–C, the film's atom first); contacts within 1.17 times their covalent radii and 0.7 Å of both atoms' shortest: Al–C 5.6 per nm² at 2.06–2.13 Å, Ti–C 3.7 per nm² at 2.19–2.52 Å, Al–Hf 5.6 per nm² at 2.83–2.90 Å, Ti–Hf 1.9 per nm² at 2.88 Å", "structure": {"cell_A": [[3.275, 6.551, 0.0], [-6.551, 3.275, 0.0], [0.0, 0.0, 38.4]], "symbols": "Hf C Hf C Hf C Hf C Hf C Hf C Hf C Hf C Hf C Hf C Hf C Hf C Hf C Hf C Hf C Hf C Hf C Hf C Hf C Hf C Hf C Hf C Hf C Hf C Hf C Ti Al Al Al Ti Al Al Al Ti Al Al Al Ti Al Al Al Ti Al Al Al Ti Al Al Al Ti Al Al Al Ti Al Al Al Ti Al Al Al Ti Al Al Al Ti Al Al Al Ti Al Al Al", "substrate_atoms": 50, "positions_from_the_learned_potential_A": [[-3.28, 3.28, 7.74], [-1.64, 4.91, 7.66], [-1.64, 4.91, 10.0], [-3.28, 3.27, 9.94], [-3.28, 3.28, 12.28], [-1.64, 4.91, 12.28], [-1.64, 4.91, 14.58], [-3.27, 3.27, 14.62], [-3.28, 3.25, 16.86], [-1.6, 4.87, 17.05], [-3.28, 6.55, 7.74], [-1.64, 8.19, 7.66], [-1.64, 8.19, 10.0], [-3.28, 6.55, 9.94], [-3.28, 6.55, 12.28], [-1.64, 8.19, 12.28], [-1.64, 8.19, 14.58], [-3.26, 6.55, 14.61], [-3.27, 6.57, 16.86], [-1.68, 8.23, 17.01], [3.27, 6.55, 7.74], [-4.91, 4.91, 7.66], [-4.91, 4.91, 10.0], [3.27, 6.55, 9.94], [0.0, 0.0, 12.28], [-4.91, 4.91, 12.28], [-4.89, 4.92, 14.56], [-6.55, 3.28, 14.56], [-0.01, 0.01, 16.73], [-4.9, 4.94, 16.87], [-0.0, 3.28, 7.74], [1.64, 4.91, 7.66], [1.64, 4.91, 10.0], [-0.0, 3.27, 9.94], [-0.0, 3.28, 12.28], [1.64, 4.91, 12.28], [1.64, 4.91, 14.55], [-0.0, 3.27, 14.58], [0.03, 3.26, 16.76], [1.63, 4.92, 16.83], [-0.0, 6.55, 7.74], [-1.64, 1.63, 7.66], [-1.64, 1.64, 10.0], [-0.0, 6.55, 9.94], [-0.0, 6.55, 12.28], [-1.64, 1.64, 12.28], [-1.65, 1.65, 14.56], [-0.02, 6.55, 14.6], [0.01, 6.55, 16.8], [-1.63, 1.6, 16.87], [0.98, 7.02, 30.63], [-1.55, 6.43, 30.74], [-4.34, 2.6, 30.71], [-1.93, 3.39, 30.71], [-1.03, 4.88, 28.47], [1.44, 5.65, 28.39], [-1.44, 2.0, 28.42], [-0.61, 7.74, 28.42], [-3.02, 2.65, 26.15], [-2.21, 8.38, 26.15], [-0.16, 6.34, 26.15], [-0.97, 0.61, 26.15], [-1.74, 6.98, 23.87], [0.72, 7.8, 23.87], [2.77, 5.76, 23.87], [0.32, 4.94, 23.87], [1.21, 6.39, 21.52], [-1.26, 5.55, 21.67], [-0.89, 8.43, 21.71], [-1.64, 2.71, 21.6], [-2.38, 8.91, 19.28], [-3.27, 3.18, 19.66], [-1.27, 1.46, 18.95], [-0.45, 7.05, 19.57], [-3.93, 5.39, 30.63], [0.09, 1.51, 30.74], [0.57, 4.24, 30.71], [-3.57, 8.31, 30.71], [-5.95, 3.24, 28.47], [-3.47, 4.01, 28.39], [-3.08, 6.91, 28.42], [1.02, 2.82, 28.42], [1.89, 4.29, 26.15], [-0.57, 3.47, 26.15], [-5.07, 4.7, 26.15], [-2.61, 5.52, 26.15], [-0.1, 2.07, 23.87], [-4.19, 6.16, 23.87], [-2.14, 4.12, 23.87], [-4.6, 3.3, 23.87], [-3.76, 4.78, 21.65], [-6.2, 3.97, 21.48], [0.81, 3.54, 21.34], [-3.36, 7.72, 21.71], [-1.13, 4.5, 19.17], [1.59, 4.94, 18.87], [-3.01, 6.34, 19.69], [-5.14, 5.07, 18.91]], "relaxed_positions_A": [[-3.28, 3.28, 7.74], [-1.64, 4.91, 7.66], [-1.64, 4.91, 10.0], [-3.28, 3.27, 9.94], [-3.28, 3.28, 12.28], [-1.64, 4.91, 12.28], [-1.64, 4.91, 14.57], [-3.27, 3.28, 14.64], [-3.28, 3.25, 16.88], [-1.6, 4.87, 17.06], [-3.28, 6.55, 7.74], [-1.64, 8.19, 7.66], [-1.64, 8.19, 10.0], [-3.28, 6.55, 9.94], [-3.28, 6.55, 12.28], [-1.64, 8.19, 12.28], [-1.64, 8.19, 14.57], [-3.26, 6.55, 14.63], [-3.27, 6.57, 16.87], [-1.69, 8.24, 16.99], [3.27, 6.55, 7.74], [-4.91, 4.91, 7.66], [-4.91, 4.91, 10.0], [3.27, 6.55, 9.94], [0.0, 0.0, 12.28], [-4.91, 4.91, 12.28], [-4.89, 4.91, 14.57], [-6.55, 3.28, 14.58], [-0.01, 0.01, 16.77], [-4.89, 4.96, 16.9], [-0.0, 3.28, 7.74], [1.64, 4.91, 7.66], [1.64, 4.91, 10.0], [-0.0, 3.27, 9.94], [0.0, 3.28, 12.28], [1.64, 4.91, 12.28], [1.64, 4.91, 14.56], [-0.0, 3.27, 14.6], [0.03, 3.27, 16.78], [1.63, 4.94, 16.86], [-0.0, 6.55, 7.74], [-1.64, 1.63, 7.66], [-1.64, 1.64, 10.0], [-0.0, 6.55, 9.94], [0.0, 6.55, 12.28], [-1.64, 1.64, 12.28], [-1.64, 1.65, 14.56], [-0.02, 6.55, 14.62], [0.0, 6.56, 16.83], [-1.64, 1.59, 16.91], [0.96, 7.0, 30.71], [-1.57, 6.4, 30.82], [-4.37, 2.57, 30.79], [-1.96, 3.37, 30.79], [-1.06, 4.85, 28.55], [1.41, 5.62, 28.47], [-1.47, 1.97, 28.5], [-0.64, 7.71, 28.5], [-3.05, 2.62, 26.23], [-2.23, 8.36, 26.23], [-0.18, 6.31, 26.23], [-0.99, 0.58, 26.23], [-1.76, 6.95, 23.95], [0.69, 7.77, 23.95], [2.74, 5.73, 23.95], [0.29, 4.91, 23.95], [1.2, 6.35, 21.56], [-1.26, 5.48, 21.74], [-0.89, 8.41, 21.78], [-1.65, 2.68, 21.67], [-2.39, 8.86, 19.32], [-3.26, 3.12, 19.7], [-1.26, 1.44, 19.01], [-0.46, 7.02, 19.65], [-3.96, 5.36, 30.71], [0.06, 1.48, 30.82], [0.54, 4.21, 30.79], [-3.6, 8.28, 30.79], [-5.97, 3.21, 28.55], [-3.5, 3.98, 28.47], [-3.11, 6.88, 28.5], [1.0, 2.79, 28.5], [1.87, 4.26, 26.23], [-0.59, 3.44, 26.23], [-5.09, 4.67, 26.23], [-2.63, 5.49, 26.23], [-0.12, 2.04, 23.95], [-4.22, 6.14, 23.95], [-2.17, 4.09, 23.95], [-4.62, 3.28, 23.95], [-3.78, 4.75, 21.7], [-6.21, 3.94, 21.57], [0.8, 3.5, 21.42], [-3.37, 7.68, 21.8], [-1.15, 4.5, 19.16], [1.57, 4.93, 18.92], [-3.03, 6.33, 19.76], [-5.14, 5.01, 18.95]], "largest_force_eV_per_A": 0.016}, "run_times": ["structure search with the learned potential PET-MAD and D3 (98 atoms): 92 s on 16 vCPUs (Intel Xeon).", "r²SCAN+rVV10 relaxation of a slab in our DFT code, 3 runs (48 to 98 atoms): 29 to 127 s each on 16 vCPUs (AMD EPYC, Intel Xeon).", "r²SCAN+rVV10 single point of a slab in our DFT code, 3 runs (48 to 98 atoms): 12 to 119 s each on 16 vCPUs (AMD EPYC, Intel Xeon)."]}